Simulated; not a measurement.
{"formula": "PaGeMoO6", "space_group": "P-31c", "property": "altermagnetism and spin splitting", "method": {"name": "r²SCAN+U (U = 2.7 eV on Mo)", "program": "our DFT code", "known_error": "Its classing of a given order agreed with a second analysis for all 137 antiferromagnets in our tests, so it is as sure as the calculated order and structure."}, "notes": ["These values belong to the calculated collinear order, which may well not be the real one, and another order would have others.", "The values leave out spin–orbit coupling.", "The remaining notes are on the crystal's structure and ground state.", "Few compounds of Pa have been made, so a missing competing phase is likelier than usual.", "In r²SCAN+U, our DFT code puts Mo₂O₃, of which our lists have no measured sample, 0.2 eV per Mo below a mixture of Mo and MoO₂, with the metal at its fitted energy. VASP, whose U acts on other orbitals, puts it 0.1 eV above. So the energy of a reaction in which trivalent Mo changes its valence is unsure by a few tenths of an eV per Mo, which can bear on the energy above the hull.", "The gap in r²SCAN+U may be too narrow, but a U on Mo or W can also open a gap in a crystal that is really a metal.", "r²SCAN+U can choose the wrong magnetic order, or give one to a crystal that really has none."], "values": {"is_altermagnet": false, "largest_spin_moment_within_a_sphere_μB": 1.82, "best_other_order_less_best_altermagnet_meV_per_magnetic_atom": -4.5}, "structure": {"cell": {"a": 5.336, "c": 8.78}, "sites": [["Pa", "2c", "1/3", "2/3", 0.25], ["Ge", "2d", "2/3", "1/3", 0.25], ["Mo", "2b", 0, 0, 0], ["O", "12i", 0.0393, 0.3623, 0.6308]], "relaxed_in": "r²SCAN+U (U = 2.7 eV on Mo)", "starting_structure": "a calculated one from the Alexandria database"}, "ground_state": {"method": "r²SCAN+U", "program": "our DFT code", "energy_above_hull_meV_per_atom": 147, "magnetic_order": "antiferromagnetic"}, "notes_on_the_results": {"notes": ["In the calculated order, spins are opposed in all of the Mo–Mo pairs at 4.39 Å and in 2/3 at 5.34 Å. The real crystal's pattern can be another.", "It isn't an altermagnet, since a translation takes one spin's atoms to the other's, which makes the two spins' bands the same at every k-point. Of the orders that were searched, the best altermagnet lies 4.5 meV per Mo higher. That compares the best order of each sort on the structure and k-points of the search's rougher runs, and so leaves out what each gains by relaxing."]}}